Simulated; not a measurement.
{"formula": "Ag6Au5Sb", "space_group": "C2/m", "property": "Bader charges", "method": {"name": "r²SCAN, with Bader's analysis of the density", "program": "our DFT code", "known_error": "In our tests on over 100 crystals, our DFT code's and VASP's mean charges of an element differed by 0.01 e in the median, and by about 0.3 e at most, in perchlorates, where our DFT code's match a calculation with all the electrons."}, "notes": ["Sites are numbered by element in the order of the structure's list, and are given only where an element's atoms differ by 0.05 e or more.", "A Bader charge is not an oxidation state: in a salt it's usually smaller, and in an alloy it also counts how the atoms share the space.", "Our own script averages the atoms' charges, and gives any maximum of the density on a bond between two like atoms of a non-metal or metalloid to those atoms.", "Electrons between the atoms, as in an electride, count as an atom's unless the density has a maximum there.", "The values leave out spin–orbit coupling."], "values": {"mean_charges_e": {"Ag": 0.13, "Au": -0.25, "Sb": 0.42}, "charges_of_unlike_sites_e": {"Au1": -0.18, "Au2": -0.18, "Au3": -0.35}, "mean_basin_volumes_Å3": {"Ag": 16.7, "Au": 19.2, "Sb": 19.8}}, "structure": {"cell": {"a": 5.119, "b": 8.829, "c": 9.713, "beta": 99.91}, "sites": [["Ag", "4i", 0.2483, 0, 0.7558], ["Ag", "8j", 0.2467, 0.1681, 0.2444], ["Au", "2a", 0, 0, 0], ["Au", "4g", 0, 0.3331, 0], ["Au", "4h", 0, 0.1668, 0.5], ["Sb", "2d", 0, 0.5, 0.5]], "relaxed_in": "r²SCAN", "starting_structure": "a calculated one from the Alexandria database"}, "ground_state": {"method": "r²SCAN", "program": "our DFT code", "energy_above_hull_meV_per_atom": 64, "magnetic_order": "none"}, "run_times": {"this_property": ["Our DFT code, r²SCAN single point with Bader charges (12 atoms, 432 k-points): 22 s on 16 vCPUs (Intel Xeon)."]}}